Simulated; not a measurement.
{"film": "Ni", "face": "Ni(111)", "precursor": "Ni(CH2CHCH2)2", "co_reactants": ["N2O"], "about": "A calculated cycle of thermal atomic layer deposition (ALD), in growth on one face of the film itself, so it says nothing of nucleation on another material. Its values are calculated, and use a measurement only where they say so. The precursor and the process may never have been tried, and volatility wasn't calculated. * marks an adsorbed species, (g) a gas and (s) a solid. Formulas show which atoms are joined, and no multiple bonds.", "caveat": "In rev-vdW-DF2's tests of this slab with Cl, CO and an adatom, a finer k-mesh than the energies' moved an energy of adsorption by up to 0.01 eV (0.8%), a wider cell (where the site was the same) by 0.007 eV (0.4%), and more held layers by 0.01 eV (0.6%), where the percentages are of those energies' mean size. r²SCAN+rVV10 makes the clean slab a stronger magnet than rev-vdW-DF2 does (0.81 μB an atom against 0.65), and can stand apart on it: counted from CH₄ and H₂, it puts a C atom 0.48 eV higher, against at most 0.13 on the pure metals without spin.", "series": ["Thermal ALD on Ni(111) with N2O, in which the metal's precursor changes", "Thermal ALD on Ni(111) from Ni(CH2CHCH2)2, in which the co-reactant changes", "Thermal ALD from Ni(CH2CHCH2)2 and N2O, in which the film or its face changes"], "conditions": "Ni(CH2CHCH2)2 at 10 Pa for 2 s, then N2O at 100 Pa for 10 s, each followed by 5 s in vacuum.", "method": {"slab": "The slab was cut from the crystal at rev-vdW-DF2's lattice (a = 3.497 Å), and is 6.1 Å thick, with its lowest 50% of atoms held. It's a magnet in rev-vdW-DF2, with up to 0.7 μB on an atom, and the learned potentials that proposed its structures take no spin.", "dft": "Plane-wave PAW DFT in our DFT code. Each adsorbed fragment and each step was calculated alone on a slab about 11 to 14 Å wide. Learned potentials proposed poses and paths, and rev-vdW-DF2 gave the structures and the adsorbates' harmonic vibrations. r²SCAN+rVV10, optB88-vdW and RPBE are single points on those. optB88-vdW is close kin to rev-vdW-DF2, so their agreement shows little. RPBE has no dispersion, and can leave a molecule unbound on those structures, which acts as a false barrier to its landing, so its kinetics means little for bulky precursors.", "network": "The steps were listed by rule: the loss of each ligand, the scissions of small fragments, chosen transfers of H and of ligands, and the ways to volatile products. A step outside that list may be faster. A metal complex or silane that any of our cycles doses is taken only in the pose in which it lands, even where a step makes it on the face. Some have a form that is lower by 0.2 to about 2 eV, so such a step can be far too slow. A larger ligand breaks down only by the one or two routes that a rough search with the learned potential PET-MAD found easiest, and takes H in one order. That choice matters: for one Ru precursor, adding other cycles' carbon fragments cut the growth 7 to 600 times, and the precursor's own deposition thousands of times.", "rates": "Harmonic transition-state theory, on the adsorbates' own modes less a saddle's lowest, with those under 50 cm⁻¹ raised to that, and ideal gases with their full entropy. There's no tunnelling, and equivalent paths count once. Diffusion and a molecule's landing in its adsorbed state are assumed to have no barrier. An atom joins or leaves a solid, with no barrier, as a bare adatom. On a flat face a lone one usually lies well above the solid, so the last ligand may leave more easily at a real step or island. A metal atom can also do so with one of the face's O, as at a kink, and in a further run with one halogen. Either can give etching, which may or may not be real. Where DFT's layers of a compound film's own elements, or of Al or Zn, gather into islands, atoms also pass straight between those and the solids, which can speed etching as well as growth, though a step's values are a lone adatom's. Other atoms first have to leave theirs.", "simulation": "Our own mean-field rate equations, with 15 sites a nm² and nothing fitted to measurements, ran from the clean face for up to 100 cycles. Residues can go on building up for thousands, so even a growth that isn't marked as still changing may later fall, or stop. By-products never return, one with a metal, Si or B but no C or H leaves no faster than its vapour pressure in that functional allows (where it isn't also a reactant, and the calculated solids and 100 Pa of O2 can make it up; RPBE's is often many powers of ten above the others', and can give false etching), and the face keeps its structure. In a cycle, residues stay on top and block the face, and a solid that their chemical potentials favour is only noted. The precursor was also run by itself, on the steps that all its cycles on this face share, and once more with its metal's carbides, nitrides, oxides and phosphides free to grow and one atomic layer of the film within reach. Any carbon of its own can also become graphite, with no barrier, in a third such run, and in no other. In those three its own O, and its N except on a nitride, are crowded as its other fragments are. No other solid has a surface of its own, so the model can miss the growth of an oxide that ends a real window. The cycles ended sooner only where they repeated exactly, or were very slow to integrate. Any others are marked as still changing if their deposit varied by over 5% plus 0.005 atoms a nm² in the last 30, unless they swing. A swing's mean can depend on the time steps. Bare foreign adatoms that are under 1e-20 a site name no solid, unless the face also holds islands of them, or bare carbon chains.", "crowding": "A fragment's binding weakens as in DFT's layers of it, or of one with the same two or more atoms other than H, and steeply beyond the densest, which a small cell can make too sharp for a large ligand. Any other, and NH3, is raised by the layer's spreading pressure times its van der Waals footprint, and if it's volatile by at most its binding. Any attraction in DFT's layers is left out, unless single atoms gather into islands. A gas with a calculated vapour pressure counts as volatile above 1e-4 Pa, a sharp switch that can itself start or stop the growth. Only this cycle's own layers lend their curves, so another cycle on this face may crowd the same fragment differently. A molecule that may lie on top of the layer takes almost no room, so one that evaporates slowly can pile up past a layer. A metal complex's saddle is raised as its reactants are, and any other by the mean of its two sides. There are no hydrogen bonds between unlike species, so NH3 and H2O are hindered too much. In 5678 of our rev-vdW-DF2 calculations of a fragment or a saddle in a layer of another, made after this rule was chosen, the mean rise was 0.52 eV, and 0.80 eV by this rule, whose mean error was 0.50 eV (77% of the rises' mean size). 40% of those layers were of O, CO, Cl or F, and 75% on pure metals. A full layer can jam, since a step's products need their whole size in it, which can give a false lack of growth. Growth can be very sensitive to those sizes: making one residue 7% smaller cut one cycle's a hundredfold, and giving fragments that differ only in H their own sizes, in place of one, moved some onsets by over 200 K, in several functionals alike. The model also assumes that H crowds only H, that bare metal atoms crowd only each other, that a co-reactant's own O, N, halogen, Si, B, Al or Zn species crowd only each other (but for O beside a halide or oxide precursor), and that all the rest crowd each other. In DFT's layers those groups do crowd each other. The assumption stands in for a real layer's defects and for reactions on top of it, so the groups' amounts can add up to more than a real face holds. One further run has a single group. Where a layer was calculated in two cells, and its lone fragment binds more strongly in the wider one than in the narrower, that gain is left out, as is any smaller repulsion."}, "checks_against_measurements": ["This model missed our pass mark against published processes (70% of each outcome right, and temperatures within 50 K, better than guessing their median and 75% in order). So did an earlier version, whose cases guided its changes. It ran at its own doses, on flat faces, and is fitted to no case, but wasn't built blind to any. Growth counted, self-limited or not, at any temperature that the paper tried, unless one foreign solid stayed favoured. The figures are rev-vdW-DF2's. Its new cases are too few for a pass. Of 6 processes that grew the metal, it grew it in 3, but all of those are just old cases with one more dose. In 6 that grew an oxide or a nitride, it grew no metal, but nothing else either. For 7 precursors, its temperatures of decomposition were a mean 219 K from the published ones (42% of the absolute temperature; +162 K with its sign), or 120 K (23%; +40 K) if their carbon can become graphite, against 85 K for guessing their median. Many of the published ones are only upper bounds, and one is disputed. On the old cases, which are no test of the changes, it grew the metal in 19 of the 24 that did (RPBE in 4, and rev-vdW-DF2 in 2 if every adsorbate crowds every other), and wrongly in 3 of the 11 that didn't. It was off by 78 K (16%; +58 K) in 18 lowest reported temperatures of growth, against 47 K for guessing, and by 267 K (50%; +255 K) in 8 of decomposition, or 126 K (24%; +37 K) with graphite, against 86 K. Temperatures outside 50 to 650 °C count as those ends, and without graphite 9 of the 15 precursors didn't decompose below 650 °C. Most of the processes that grew the metal burn the ligands of Ru, Rh or Ir, and none confirms the model's growth from a chloride, or of a silicide or an aluminide.", "The model also missed our pass mark on published processes for Co, Cu, Ni, Pt, W and four nitrides, with no silicide or aluminide among them. They were listed beforehand, but the model was then changed after runs on closely related cycles, and a few weren't calculated. In rev-vdW-DF2 it grew the metal in 13 of 15 that did (7 if every adsorbate crowds every other, and 4 in RPBE), though two of those were only a Cu precursor's own decomposition. The count stayed at 13 until more of nitrogen's steps were added, which made it 14, but that came after these results had been seen, so the gain is no test. It grew the metal in just 2 of 12 more that had been set aside as poorer tests. It grew a conducting nitride in 2 of 10 that did, and only from 450 °C. Of 28 that gave an oxide, another nitride or nothing, it wrongly grew the conductor in 11 (4 with that crowding), and nothing in 14. With O₂ or O₃ as the only co-reactant, all 12 processes of Co, Cu, Ni and W really gave oxides, but it gave the metal in 7. It was off by a mean 122 K (23% of the absolute temperature; +89 K with its sign) in 11 lowest reported temperatures of growth, most of all on the nitrides, against 79 K for guessing their median. In 11 temperatures of decomposition, many only bounds and none on Cu or Ni, it was off by 264 K (51%; +264 K), or 135 K (26%; +84 K) with graphite, against 66 K. Those figures count as 650 °C the 2 that didn't grow below that, and the 7 that didn't decompose (1 with graphite).", "Against the tabulated enthalpies of 26 whole reactions of 12 precursors (halides, carbonyls and RuO₄), for each molecule of precursor, the mean absolute error was 1.57 eV (47% of the mean size) in rev-vdW-DF2, 1.59 (47%) in r²SCAN+rVV10, 1.94 (57%) in optB88-vdW and 1.76 (52%) in RPBE. Every one was too far uphill in every method, so the methods' spread doesn't show this error. VASP repeated three of them in all but RPBE, and was a further 0.05 to 0.36 eV uphill (2% to 13% of the error). In rev-vdW-DF2, 93 differences between them of over 0.3 eV (5.1 on average) were 15% off, and 95% had the right sign. So rev-vdW-DF2 missed our pass mark (0.5 eV and 15%). For 3 that burn two precursors' ligands, the mean absolute error was 5.53 eV (8.9% of the mean size) in rev-vdW-DF2, 4.46 (7.1%) in r²SCAN+rVV10, 5.67 (9.1%) in optB88-vdW and 4.88 (7.8%) in RPBE. So rev-vdW-DF2 missed our pass mark (the same).", "Against 15 barriers of small molecules on Ru, Rh, Ir and NiAl, derived from measurements (three are those of functionals that match molecular beams, one of them RPBE), the mean absolute error was 0.41 eV (46% of the mean size) in rev-vdW-DF2, 0.50 (55%) in r²SCAN+rVV10, 0.35 (39%) in optB88-vdW and 0.16 (18%) in RPBE. On average rev-vdW-DF2 put the 7 from the gas 0.56 eV (77%) too low, the 5 splittings on the surface 0.29 eV (31%) too low and the 3 recombinations 0.28 eV (22%) too high. In rev-vdW-DF2, 29 differences between them of over 0.2 eV (0.87 on average) were 58% off, and 86% had the right sign. So rev-vdW-DF2 missed our pass mark (0.2 eV and 25%, with differences under 50% off and 85% right in sign). RPBE met it. Trends between faces are barely tested. No measured case had a halogen, a precursor or a large ligand, or was on Mo or a silicide.", "Against 9 binding energies of H, O and small molecules on Ru, Rh and Ir, derived from measurements, the mean absolute error was 0.33 eV (29% of the mean size) in rev-vdW-DF2, 0.49 (43%) in r²SCAN+rVV10, 0.33 (29%) in optB88-vdW and 0.29 (25%) in RPBE. In rev-vdW-DF2, all of them were too strong. RPBE's error is mostly that of NH₃ and two alkanes, which it binds too weakly or not at all. In rev-vdW-DF2, 7 differences between them of over 0.2 eV (0.61 on average) were 25% off, and 100% had the right sign. So rev-vdW-DF2 missed our pass mark (0.2 eV and 25%, with differences under 50% off and 85% right in sign). Trends between faces are barely tested. No measured case had a halogen, a precursor or a large ligand, or was on Mo or a compound."], "this_network": {"fragments": 63, "steps": {"with a saddle": 120, "with an estimated top": 1}, "layers": 17}, "how_steps_are_given": "Each functional's list is the reaction energy and the barrier (electronic, in eV), and log10 of the rate constant per second at 200, 300 and 400 °C. All are for the bare face, and count from reactants that lie apart, so crowding changes them. A rate is the constant times each reactant's coverage, and a landing's is for one site at its dose's pressure. The bonds and the prefactor are rev-vdW-DF2's, and the prefactor goes with the electronic barrier at 300 °C. The lists of fastest steps rank only scissions, chosen transfers and desorption, and not additions or most other reverse steps, which may be faster.", "cycle": {"simulation": "rev-vdW-DF2's at 250 °C", "outcome": "growth; the deposit rises steeply with a longer dose of Ni(CH2CHCH2)2, to several layers", "its last cycle's balance for each Ni atom, to two figures, without traces but with side reactions, which an endless supply of gas can make huge": "Ni(CH2CHCH2)2(g) + 8.1 N2O(g) → Ni(s) + 3.7 CO2(g) + 0.78 C2H2(g) + 0.22 HCN(g) + 0.5 CO(g) + 3.9 H2(g) + 8 N2(g) + 0.2 H2O(g)", "route": "One closed route along that cycle's net flows, for one unit of Ni. Others run beside it, so its net reaction needn't be the balance.", "net": {"reaction": "Ni(CH2CHCH2)2(g) + 12 N2O(g) → Ni(s) + 6 CO2(g) + 5 H2(g) + 12 N2(g)", "electronic energy, and free energy at 200, 300 and 400 °C with each gas at 1 bar, in eV": {"rev-vdW-DF2": [-27.84, -35.61, -36.95, -38.32], "r²SCAN+rVV10": [-28.89, -36.66, -38.0, -39.37], "optB88-vdW": [-29.0, -36.77, -38.11, -39.49], "RPBE": [-28.71, -36.48, -37.82, -39.19]}, "agreement": "The functionals agree on the sign at 300 °C, where they differ by up to 1.16 eV, or 3% of its mean size.", "by_other_methods": {"about": "Enthalpy at 298 K, partly from measurement. The gases and the solid's free atoms are in each method, in Gaussians, with rev-vdW-DF2's vibrations. The atoms condense by their elements' measured enthalpies of sublimation (CRC Handbook, 2000), and a compound forms from its elements in rev-vdW-DF2. It has no spin–orbit coupling, whose lowering of a heavy atom would put deposition further downhill. No rate or simulation uses it. Against the tabulated enthalpies of 12 reductions of gaseous halides and oxides by H₂, the mean absolute error was 0.46 eV (20% of the mean size) in ωB97M-V, 0.55 (23%) in ωB97M(2) and 0.35 (15%) in CCSD(T). So ωB97M-V missed our pass mark (0.5 eV and 15%). On the 26 reactions by which the slabs' methods were checked, the mean absolute error was 0.72 eV (21% of the mean size) in ωB97M-V, 0.85 (25%) in ωB97M(2) and 0.32 (9.4%) in CCSD(T). On the 3 that burn ligands, the mean absolute error was 1.68 eV (2.7% of the mean size) in ωB97M-V, 1.68 (2.7%) in ωB97M(2) and 0.32 (2.1%) in CCSD(T) (on the 1 that gave a value). No scored case had Rh or Ir. The double hybrid ωB97M(2) can break down on Ni and Co complexes: it gives 4.0 eV for Ni(CO)4 → Ni + 4 CO, over twice CCSD(T)'s 1.9. No scored case had Co.", "enthalpy_at_25_°C_eV": {"CCSD(T)": -36.85, "ωB97M-V": -37.55, "ωB97M(2)": -35.52}}}, "doses": [{"dose": "Ni(CH2CHCH2)2", "sum": "Ni(CH2CHCH2)2(g) → Ni(s) + 7/2 H2(g) + 3 CHC*", "steps": [{"step": "Ni(CH2CHCH2)2(g) → Ni(CH2CHCH2)2*", "rev-vdW-DF2": [-2.07, 0.0, 3.8, 3.8, 3.8], "r²SCAN+rVV10": [-2.34, 0.0, 3.8, 3.8, 3.8], "optB88-vdW": [-1.94, 0.0, 3.8, 3.8, 3.8], "RPBE": [-0.03, 0.0, -0.3, -0.4, -0.4]}, {"step": "Ni(CH2CHCH2)2* → Ni(CH2CHCH2)* + CH2CHCH2*", "note": "Its top is the highest of several saddles.", "rev-vdW-DF2": [-0.16, 0.36, 9.3, 10.0, 10.5], "r²SCAN+rVV10": [-0.11, 0.38, 9.1, 9.8, 10.3], "optB88-vdW": [-0.21, 0.27, 10.2, 10.7, 11.1], "RPBE": [-0.51, 0.33, 9.6, 10.3, 10.7], "bonds_at_the_saddle": "Ni–C 3.30 Å", "log10_prefactor": 13.1}, {"step": "Ni(CH2CHCH2)* → Ni* + CH2CHCH2*", "rev-vdW-DF2": [0.11, 0.42, 7.8, 8.5, 9.0], "r²SCAN+rVV10": [-0.05, 0.32, 8.9, 9.4, 9.8], "optB88-vdW": [0.26, 0.46, 7.4, 8.1, 8.7], "RPBE": [0.72, 0.9, 2.7, 4.3, 5.4], "bonds_at_the_saddle": "Ni–C 2.65 Å", "log10_prefactor": 12.2}, {"step": "CH2CHCH2* → CH2CHCH* + H*", "times": "2", "rev-vdW-DF2": [0.0, 0.55, 8.3, 9.1, 9.7], "r²SCAN+rVV10": [0.01, 0.59, 7.9, 8.8, 9.4], "optB88-vdW": [0.04, 0.6, 7.8, 8.7, 9.4], "RPBE": [0.07, 0.62, 7.5, 8.5, 9.2], "bonds_at_the_saddle": "C–H 1.75 Å", "log10_prefactor": 14.0}, {"step": "CH2CHCH* → CHCHCH* + H*", "times": "2", "rev-vdW-DF2": [-0.13, 0.45, 9.5, 10.1, 10.6], "r²SCAN+rVV10": [-0.06, 0.5, 8.9, 9.7, 10.3], "optB88-vdW": [-0.11, 0.49, 9.0, 9.8, 10.3], "RPBE": [-0.05, 0.51, 8.8, 9.6, 10.2], "bonds_at_the_saddle": "C–H 1.70 Å", "log10_prefactor": 14.1}, {"step": "CHCHCH* → C2H2* + CH*", "times": "2", "rev-vdW-DF2": [-0.28, 0.75, 5.2, 6.6, 7.6], "r²SCAN+rVV10": [-0.17, 0.81, 4.7, 6.1, 7.1], "optB88-vdW": [-0.23, 0.83, 4.5, 6.0, 7.0], "RPBE": [-0.25, 0.81, 4.7, 6.1, 7.2], "bonds_at_the_saddle": "C–C 1.98 Å", "log10_prefactor": 13.2}, {"step": "2 CH* → C2H2*", "rev-vdW-DF2": [-0.32, 0.75, 5.0, 6.5, 7.4], "r²SCAN+rVV10": [-0.52, 0.66, 6.0, 7.3, 8.1], "optB88-vdW": [-0.28, 0.78, 4.6, 6.1, 7.2], "RPBE": [-0.31, 0.78, 4.7, 6.2, 7.2], "bonds_at_the_saddle": "C–C 1.90 Å", "log10_prefactor": 13.0}, {"step": "C2H2* → CHC* + H*", "times": "3", "rev-vdW-DF2": [0.31, 1.13, 2.9, 4.8, 6.1], "r²SCAN+rVV10": [0.29, 1.13, 2.9, 4.8, 6.2], "optB88-vdW": [0.34, 1.17, 2.4, 4.4, 5.8], "RPBE": [0.39, 1.24, 1.7, 3.9, 5.3], "bonds_at_the_saddle": "C–H 1.77 Å", "log10_prefactor": 14.7}, {"step": "2 H* → H2*, with no saddle by assumption", "times": "7/2", "note": "Many starts of H2* fell apart as they relaxed on the learned potential PET-MAD, so the simulation lets it split and rejoin with no saddle, beside any path that has one. DFT didn't test that.", "reaction_energy_eV": {"rev-vdW-DF2": 0.82, "r²SCAN+rVV10": 0.85, "optB88-vdW": 0.79, "RPBE": 0.76}}, {"step": "H2* → H2(g)", "times": "7/2", "rev-vdW-DF2": [0.26, 0.26, 11.8, 12.2, 12.4], "r²SCAN+rVV10": [0.35, 0.35, 10.9, 11.4, 11.7], "optB88-vdW": [0.2, 0.2, 12.5, 12.7, 12.9], "RPBE": [0.0, 0.0, 13.0, 13.1, 13.1], "log10_prefactor": 14.4}, {"step": "Ni* → Ni(s)", "reaction_energy_eV": {"rev-vdW-DF2": -1.17, "r²SCAN+rVV10": -1.26, "optB88-vdW": -1.11, "RPBE": -1.05}}]}, {"dose": "N2O", "sum": "12 N2O(g) + 3 CHC* → 6 CO2(g) + 3/2 H2(g) + 12 N2(g)", "steps": [{"step": "N2O(g) → N2O*", "times": "12", "rev-vdW-DF2": [-0.61, 0.0, 5.1, 5.0, 5.0], "r²SCAN+rVV10": [-0.96, 0.0, 5.1, 5.0, 5.0], "optB88-vdW": [-0.61, 0.0, 5.1, 5.0, 5.0], "RPBE": [0.42, 0.42, -3.0, -2.2, -1.6]}, {"step": "N2O* → N2* + O*", "times": "12", "rev-vdW-DF2": [-2.68, 0.09, 11.8, 11.9, 12.1], "r²SCAN+rVV10": [-2.68, 0.01, 12.6, 12.6, 12.6], "optB88-vdW": [-2.78, 0.08, 11.9, 12.0, 12.1], "RPBE": [-2.91, 0.12, 11.4, 11.6, 11.8], "bonds_at_the_saddle": "N–O 1.41 Å", "log10_prefactor": 12.7}, {"step": "N2* → N2(g)", "times": "12", "rev-vdW-DF2": [0.53, 0.53, 10.0, 10.9, 11.4], "r²SCAN+rVV10": [0.59, 0.59, 9.5, 10.4, 11.0], "optB88-vdW": [0.53, 0.53, 10.0, 10.9, 11.4], "RPBE": [0.09, 0.09, 13.0, 13.1, 13.1], "log10_prefactor": 15.6}, {"step": "CO2* → CO2(g)", "times": "6", "rev-vdW-DF2": [0.15, 0.15, 12.5, 12.6, 12.7], "r²SCAN+rVV10": [0.22, 0.22, 11.8, 12.0, 12.2], "optB88-vdW": [0.21, 0.21, 11.9, 12.1, 12.3], "RPBE": [-0.08, 0.0, 13.0, 13.1, 13.1], "log10_prefactor": 14.0}, {"step": "C2H2* → 2 CH*", "times": "3", "rev-vdW-DF2": [0.32, 1.07, 2.0, 4.0, 5.3], "r²SCAN+rVV10": [0.52, 1.18, 0.8, 2.9, 4.4], "optB88-vdW": [0.28, 1.07, 2.0, 4.0, 5.3], "RPBE": [0.31, 1.09, 1.8, 3.8, 5.2], "bonds_at_the_saddle": "C–C 1.90 Å", "log10_prefactor": 13.3}, {"step": "CH* + O* → HCO*", "times": "6", "rev-vdW-DF2": [0.52, 1.46, -2.2, 0.5, 2.4], "r²SCAN+rVV10": [0.6, 1.5, -2.7, 0.2, 2.1], "optB88-vdW": [0.49, 1.47, -2.3, 0.4, 2.4], "RPBE": [0.38, 1.47, -2.3, 0.5, 2.4], "bonds_at_the_saddle": "C–O 1.78 Å", "log10_prefactor": 13.4}, {"step": "HCO* → CO* + H*", "times": "6", "rev-vdW-DF2": [-1.26, 0.21, 11.3, 11.7, 11.9], "r²SCAN+rVV10": [-1.22, 0.16, 11.8, 12.1, 12.2], "optB88-vdW": [-1.21, 0.25, 10.9, 11.3, 11.6], "RPBE": [-1.31, 0.22, 11.2, 11.6, 11.8], "bonds_at_the_saddle": "C–H 1.17 Å", "log10_prefactor": 13.5}, {"step": "CHC* + H* → C2H2*", "times": "3", "rev-vdW-DF2": [-0.31, 0.82, 5.1, 6.6, 7.7], "r²SCAN+rVV10": [-0.29, 0.84, 4.9, 6.5, 7.6], "optB88-vdW": [-0.34, 0.83, 4.9, 6.5, 7.6], "RPBE": [-0.39, 0.85, 4.8, 6.3, 7.5], "bonds_at_the_saddle": "C–H 1.77 Å", "log10_prefactor": 13.8}, {"step": "CO* + O* → CO2*", "times": "6", "rev-vdW-DF2": [1.13, 1.62, -3.8, -0.8, 1.4], "r²SCAN+rVV10": [1.22, 1.52, -2.7, 0.1, 2.1], "optB88-vdW": [1.07, 1.62, -3.7, -0.7, 1.4], "RPBE": [0.49, 1.59, -3.4, -0.5, 1.6], "bonds_at_the_saddle": "O–C 1.59 Å", "log10_prefactor": 13.5}, {"step": "2 H* → H2*, with no saddle by assumption", "times": "3/2", "values": "as above"}, {"step": "H2* → H2(g)", "times": "3/2", "values": "as above"}]}]}, "competing_reactions": {"fastest_steps_of_each_reactant_and_ligand": {"Ni(CH2CHCH2)2*": [{"step": "Ni(CH2CHCH2)2* → Ni(CH2CHCH2)* + CH2CHCH2*", "values": "as above"}, {"step": "Ni(CH2CHCH2)2* → Ni(CH2CHCH2)(CH2CHCH)* + H*", "rev-vdW-DF2": [-0.48, 0.53, 8.9, 9.7, 10.3], "r²SCAN+rVV10": [-0.52, 0.54, 8.9, 9.7, 10.3], "optB88-vdW": [-0.47, 0.57, 8.6, 9.4, 10.0], "RPBE": [-0.61, 0.6, 8.2, 9.2, 9.8], "bonds_at_the_saddle": "C–H 1.74 Å", "log10_prefactor": 14.4}, {"step": "Ni(CH2CHCH2)2* + O* → Ni(CH2CHCH2)(CH2CHCH)* + OH*", "rev-vdW-DF2": [-0.25, 1.07, 3.3, 5.0, 6.3], "r²SCAN+rVV10": [-0.49, 0.9, 5.1, 6.5, 7.6], "optB88-vdW": [-0.29, 1.09, 3.1, 4.9, 6.2], "RPBE": [-0.43, 1.1, 2.9, 4.8, 6.1], "bonds_at_the_saddle": "C–H 1.44 Å, H–O 1.27 Å", "log10_prefactor": 14.5}, {"step": "Ni(CH2CHCH2)2* → Ni(CH2CHCH2)2(g)", "rev-vdW-DF2": [2.07, 2.07, -4.6, -0.7, 2.0], "r²SCAN+rVV10": [2.34, 2.34, -7.5, -3.1, 0.0], "optB88-vdW": [1.94, 1.94, -3.2, 0.5, 3.0], "RPBE": [0.03, 0.03, 13.0, 13.1, 13.1], "log10_prefactor": 17.6}], "N2O*": [{"step": "N2O* → N2* + O*", "values": "as above"}, {"step": "N2O* → N2O(g)", "rev-vdW-DF2": [0.61, 0.61, 10.2, 11.3, 12.0], "r²SCAN+rVV10": [0.96, 0.96, 6.4, 8.2, 9.4], "optB88-vdW": [0.61, 0.61, 10.1, 11.2, 12.0], "RPBE": [-0.42, 0.0, 13.0, 13.1, 13.1], "log10_prefactor": 16.6}, {"step": "N2O* → NO* + N*", "rev-vdW-DF2": [-1.65, 0.34, 9.8, 10.4, 10.9], "r²SCAN+rVV10": [-1.28, 0.63, 6.8, 7.9, 8.7], "optB88-vdW": [-1.63, 0.37, 9.5, 10.2, 10.7], "RPBE": [-1.65, 0.28, 10.5, 11.0, 11.4], "bonds_at_the_saddle": "N–N 1.61 Å", "log10_prefactor": 13.4}], "CH2CHCH2*": [{"step": "CH2CHCH2* → CH2CHCH* + H*", "values": "as above"}, {"step": "CH2CHCH2* + O* → CH2CHCH* + OH*", "rev-vdW-DF2": [0.22, 1.23, 1.1, 3.2, 4.7], "r²SCAN+rVV10": [0.05, 1.14, 2.0, 3.9, 5.3], "optB88-vdW": [0.23, 1.28, 0.6, 2.7, 4.3], "RPBE": [0.25, 1.26, 0.8, 2.9, 4.4], "bonds_at_the_saddle": "C–H 1.44 Å, H–O 1.28 Å", "log10_prefactor": 14.0}]}, "the_precursor_alone": {"about": "One dose and purge of the precursor on the clean face at 400 °C, in rev-vdW-DF2's simulation.", "gases_given_off_less_taken_up_per_nm2": {"C2H2(g)": 24, "H2(g)": 24, "Ni(CH2CHCH2)2(g)": -9.5}, "left_on_each_nm2": {"C2*": 4.7, "C*": 0.093}, "one_of_its_routes": "Ni(CH2CHCH2)2(g) → Ni(s) + 3 C2H2(g) + 2 H2(g)", "steps": [{"step": "Ni(CH2CHCH2)2(g) → Ni(CH2CHCH2)2*", "values": "as above"}, {"step": "Ni(CH2CHCH2)2* → Ni(CH2CHCH2)(CH2CHCH)* + H*", "values": "as above"}, {"step": "Ni(CH2CHCH2)(CH2CHCH)* → Ni(CH2CHCH2)* + CH2CHCH*", "rev-vdW-DF2": [0.31, 0.48, 7.5, 8.3, 8.9], "r²SCAN+rVV10": [0.43, 0.43, 8.3, 8.9, 9.4], "optB88-vdW": [0.3, 0.52, 7.1, 7.9, 8.6], "RPBE": [0.16, 0.76, 4.6, 5.9, 6.8], "bonds_at_the_saddle": "Ni–C 3.12 Å", "log10_prefactor": 12.5}, {"step": "Ni(CH2CHCH2)* → Ni* + CH2CHCH2*", "values": "as above"}, {"step": "CH2CHCH2* → CH2CHCH* + H*", "values": "as above"}, {"step": "CH2CHCH* → CHCHCH* + H*", "times": "2", "values": "as above"}, {"step": "CHCHCH* → C2H2* + CH*", "times": "2", "values": "as above"}, {"step": "2 CH* → C2H2*", "values": "as above"}, {"step": "C2H2* → C2H2(g)", "times": "3", "rev-vdW-DF2": [2.83, 2.83, -12.8, -7.6, -4.0], "r²SCAN+rVV10": [2.99, 2.99, -14.6, -9.1, -5.3], "optB88-vdW": [2.65, 2.65, -10.9, -6.1, -2.7], "RPBE": [1.99, 1.99, -3.9, -0.3, 2.2], "log10_prefactor": 17.2}, {"step": "2 H* → H2*, with no saddle by assumption", "times": "2", "values": "as above"}, {"step": "H2* → H2(g)", "times": "2", "values": "as above"}, {"step": "Ni* → Ni(s)", "values": "as above"}]}, "by_thermodynamics": {"about": "Each reactant's most favourable overall reaction by itself or with the film, whatever its rate, among the calculated solids and this network's gases, by rev-vdW-DF2's free energy at 300 °C.", "Ni(CH2CHCH2)2": {"reaction": "Ni(CH2CHCH2)2(g) → Ni(s) + 7/2 C(s) + 5/2 CH4(g)", "electronic energy, and free energy at 200, 300 and 400 °C with each gas at 1 bar, in eV": {"rev-vdW-DF2": [-3.86, -4.63, -4.77, -4.91], "r²SCAN+rVV10": [-4.01, -4.77, -4.92, -5.06], "optB88-vdW": [-3.89, -4.66, -4.8, -4.94], "RPBE": [-3.27, -4.04, -4.18, -4.32]}, "agreement": "The functionals agree on the sign at 300 °C, where they differ by up to 0.74 eV, or 16% of its mean size."}, "N2O": {"reaction": "Ni(s) + N2O(g) → NiO(s) + N2(g)", "electronic energy, and free energy at 200, 300 and 400 °C with each gas at 1 bar, in eV": {"rev-vdW-DF2": [-1.77, -1.77, -1.76, -1.76], "r²SCAN+rVV10": [-2.92, -2.92, -2.91, -2.91], "optB88-vdW": [-2.06, -2.06, -2.05, -2.05], "RPBE": [-1.43, -1.43, -1.42, -1.42]}, "agreement": "The functionals agree on the sign at 300 °C, where they differ by up to 1.49 eV, or 73% of its mean size."}}, "decomposition_in_the_gas": {"method": "Single points in Gaussian bases in our DFT code, on PBE0-D3(BJ) structures, for the single steps that a search with the learned potential OrbMol-v2 found likeliest. Saddles have transition-state theory's rates, and bonds that break without one a ceiling, from rejoining at every collision. The rates are for 10 Pa of the vapour in 100 Pa of N2, and are forward ones alone, so less is lost where the products rejoin. Surfaces, chains and routes of several steps aren't counted, and can be far faster. Against 5 measured rates of silanes' and aluminium alkyls' eliminations at high pressure, the rates were off by a mean factor of 18.1 in ωB97M-V, 19.8 in PBE0-D3(BJ) and 86.0 in r²SCAN-D4. As free-energy barriers, in ωB97M-V, 8 differences between them of over 0.2 eV (0.68 on average) were 29% off, and 100% had the right sign. So ωB97M-V missed our pass mark (tenfold, with differences under 50% off and 85% right in sign). No transition metal's rate was checked, nor the slowing at low pressure. These rates aren't in the simulation.", "Ni(CH2CHCH2)2": {"fastest_at_400_°C": "Ni(CH2CHCH2)2 → Ni + CH2CHCH2CH2CHCH2", "doubts": ["Some of these results are doubtful; see the notes after them."], "log10 of a ceiling on the calculated channels' forward rate per second at 200, 300 and 400 °C": {"ωB97M-V": [-9.1, -4.5, -1.2], "PBE0-D3(BJ)": [-11.0, -6.0, -2.5], "r²SCAN-D4": [-18.6, -11.8, -7.0], "ωB97M(2)": [-25.7, -17.7, -12.1], "CCSD(T)": [-18.4, -12.1, -7.7]}, "notes_on_the_results": {"doubts": ["The fastest channel, Ni(CH2CHCH2)2 → Ni + CH2CHCH2CH2CHCH2, needs a change of spin, so its real rate may be lower by many powers of ten.", "ωB97M-V's energy of Ni(CH2CHCH2)2 → Ni + CH2CHCH2CH2CHCH2 is 84 kJ/mol below CCSD(T)'s 334 (both electronic), so the main value is unsure.", "The energy of Ni(CH2CHCH2)2 → Ni + CH2CHCH2CH2CHCH2 by ωB97M(2) lies 66 kJ/mol outside the other functionals' 250 to 357 (all electronic). Either side may be wrong."]}}, "N2O": {"fastest_at_400_°C": "N2O → N2 + O", "doubts": ["Some of these results are doubtful; see the notes after them."], "log10 of a ceiling on the calculated channels' forward rate per second at 200, 300 and 400 °C": {"ωB97M-V": [-8.2, -5.2, -3.2], "PBE0-D3(BJ)": [-12.3, -8.5, -5.9], "r²SCAN-D4": [-14.2, -10.2, -7.3], "ωB97M(2)": [-8.5, -5.5, -3.4], "CCSD(T)": [-7.4, -4.6, -2.6]}, "notes_on_the_results": {"doubts": ["The fastest channel, N2O → N2 + O, needs a change of spin, so its real rate may be lower by many powers of ten."]}}}}, "simulated_growth": {"about": "Simulated every 25 °C. Growth is the metal's atoms a nm² in the last cycle, and counts from 0.15. It's unlimited, as in chemical vapour deposition, if it's over 30 or if a dose of the precursor by itself still deposits over a quarter as much after 200 to 1,900 s of it, on the shared steps, which lack any traps or routes that this cycle's add. That deposit may then still be changing, by tenfold or more. What one reactant deposits otherwise is named at about that share, and etching is a net loss of the metal. Such rates assume an endless supply of gas. Self-limited growth needn't be saturated, since the cycle may clear the residues that stop a reactant by itself. A window is where growth is self-limited, the metal's share of the deposit is within 9 at.% of the film's, the precursor doesn't go on depositing with its residues, and no foreign solid is named. One is named only if it's favoured at the end of every dose (in unlimited growth, of the precursor's), among the elements and the incomplete set of compounds, nearly all binary, that were calculated. The face also has to hold over one atom a nm² of each of its foreign elements, even if only in whole ligands, so a solid may be favoured within a window too. Of several, the one that gains most for each of its atoms is named, though another may be more stable. Wherever growth passed those tests as self-limited, up to five cycles were also run with the precursor's dose 100 times as long, and likewise with that of any co-reactant with Al or Zn. The precursor's part of a deposit is its metal, and that co-reactant's is all the rest. Unless that part was then under 4.5 atoms a nm², or under 7.5 times the usual growth, whole runs followed with the dose 10 and 100 times as long, and one that swings gives its mean. A rise from one length to the next is steep if each usual dose's length adds over 0.15 atoms a nm², and over a quarter of the usual growth. Growth doesn't count as self-limited where that part passes 45 atoms a nm² (80 for the precursor on a metal, with a co-reactant of Si or B, or with one of Al or Zn where the precursor alone deposits under 0.15) with or after a steep rise, even if it then levels off. Where the hundredfold dose gave under 45, but over 13.5 and over 22.5 times the usual growth, a dose 1,000 times as long was run too, which counts only if its own rise is steep. All those runs start from the clean face, which a longer dose can poison sooner, so a rise can be missed. The amounts are given up to 400 °C, and not for the further runs. All four functionals put every checked deposition from a halide, a carbonyl or RuO4 too far uphill, by about half of its enthalpy's mean size, so a lack of growth, or etching, may be false even where they agree.", "doubt": "With no Hubbard U, rev-vdW-DF2 forms NiO from its elements with a static energy of -1.50 eV, 40% less in size than r²SCAN+rVV10's -2.51, so it may miss an oxide. The precursor's carbon has no sink in the model's main runs, so any that stays shuts the face, and limits the growth by assumption. A lack of deposition by the precursor alone, or a window's upper end, is therefore no sign that it's stable. In the other limit, if its carbon can also become graphite with no barrier, which may be too easy, the precursor alone first goes on depositing at 150 °C in rev-vdW-DF2. Only bare C atoms and chains become graphite, so any other fragments can jam the face, and delay that by over 100 K.", "rev-vdW-DF2": {"outcomes": {"50 to 125 °C": "no growth of Ni, with solid C favoured", "150 to 225 °C": "self-limited growth, with solid C favoured", "250 °C": "growth; the deposit rises steeply with a longer dose of Ni(CH2CHCH2)2, to several layers", "275 to 400 °C": "unlimited growth, with solid C favoured", "425 to 475 °C": "unlimited growth, with solid C favoured; the precursor by itself deposits more if its residues can form Ni3C (which is unstable to its elements at 300 °C, and so stands for an impure film)", "500 to 650 °C": "unlimited growth, with solid C favoured"}, "°C": [100, 150, 200, 250, 300, 350, 400], "Ni in a cycle": [0.024, 0.18, 0.52, 2.6, 4.2, 7.4, 11], "Ni from the precursor alone, with no sink for its carbon": [0, 0.011, 0.11, 0.49, 1.3, 3.2, 7.0], "Ni from the precursor alone, if its residues can form solids, and its carbon graphite, with no barrier": [0, 0.76, 9.8, 160, 1800, 14000, 76000], "atoms a nm² in a cycle with longer doses of Ni(CH2CHCH2)2": {"200 °C": {"times as long": [1, 10, 100], "Ni": [0.52, 1.8, 13]}, "225 °C": {"times as long": [1, 10, 100, 1000], "Ni": [1.5, 4.8, 35, 330]}, "250 °C": {"times as long": [1, 10, 100], "Ni": [2.6, 8.6, 68]}}, "still_changing_in_the_last_cycle": "175 to 200 °C", "C left in broken ligands by its first dose": [10, 11, 9.6, 9.5, 9.5, 9.5, 9.5], "at_125_°C_where_the_cycles_give_no_growth": {"left_on_each_nm2": {"O*": 6.0, "C2H2*": 2.8, "CHC*": 1.1, "CH3C*": 0.65}, "most_limiting_step": "C2H2* + O* → CHCHO*, in the dose and purge of N2O. Its barrier on the bare face is 1.70 eV. Made ten times faster both ways, it raises the growth a few cycles later from 0.093 to 0.2, the most of 29 tried that pile up no residue. Over the last 20 of 200 more cycles the mean growth is 0.17 with that haste, and 0.085 without."}}, "r²SCAN+rVV10": {"outcomes": {"50 to 125 °C": "no growth of Ni, with solid C favoured", "150 to 225 °C": "self-limited growth, with solid C favoured", "250 to 300 °C": "self-limited growth", "325 °C": "growth; the deposit rises steeply with a longer dose of Ni(CH2CHCH2)2, to several layers", "350 to 650 °C": "unlimited growth, with solid C favoured"}, "°C": [100, 150, 200, 250, 300, 350, 400], "Ni in a cycle": [0, 1.1, 0.84, 2.0, 2.6, 4.2, 5.3], "Ni from the precursor alone, with no sink for its carbon": [0, 0, 0.0081, 0.043, 0.26, 1.2, 2.2], "Ni from the precursor alone, if its residues can form solids, and its carbon graphite, with no barrier": [0, 0.62, 8.5, 140, 1700, 13000, 74000], "atoms a nm² in a cycle with longer doses of Ni(CH2CHCH2)2": {"275 °C": {"times as long": [1, 10, 100], "Ni": [2.2, 4.5, 26]}, "300 °C": {"times as long": [1, 10, 100], "Ni": [2.6, 8.1, 58]}, "325 °C": {"times as long": [1, 10, 100], "Ni": [3.3, 14, 110]}}, "C left in broken ligands by its first dose": [10, 11, 9.7, 9.5, 9.5, 9.5, 9.5], "at_125_°C_where_the_cycles_give_no_growth": {"left_on_each_nm2": {"O*": 9.5, "NiO(CH2CHCH2)*": 3.1}, "most_limiting_step": "The face is still slowly filling with C, of which the doses remove less than they bring."}}, "optB88-vdW": {"outcomes": {"50 to 125 °C": "no growth of Ni, with solid C favoured", "150 °C": "self-limited growth, with solid C favoured", "175 to 650 °C": "unlimited growth, with solid C favoured"}, "°C": [100, 150, 200, 250, 300, 350, 400], "Ni in a cycle": [0.032, 0.27, 0.98, 4.9, 19, 53, 80], "Ni from the precursor alone, with no sink for its carbon": [0, 0.051, 0.25, 2.0, 14, 46, 75], "Ni from the precursor alone, if its residues can form solids, and its carbon graphite, with no barrier": [0.0069, 0.29, 5.3, 67, 790, 6300, 36000], "still_changing_in_the_last_cycle": "75 °C", "C left in broken ligands by its first dose": [13, 11, 9.5, 9.5, 9.5, 9.5, 9.5], "at_125_°C_where_the_cycles_give_no_growth": {"left_on_each_nm2": {"O*": 6.2, "C2H2*": 2.1, "CHC*": 1.4, "CO*": 0.79}, "most_limiting_step": "CH3C* + O* → CH3CO*, in the dose and purge of N2O. Its barrier on the bare face is 1.46 eV. Made ten times faster both ways, it raises the growth a few cycles later from 0.13 to 0.21, the most of 30 tried that pile up no residue. Over the last 20 of 200 more cycles the mean growth is 0.19 with that haste, and 0.12 without."}}, "RPBE": {"outcomes": {"50 to 100 °C": "no growth of Ni", "125 to 375 °C": "no growth of Ni, with solid C favoured", "400 to 550 °C": "no growth of Ni", "575 to 650 °C": "unlimited growth"}, "°C": [100, 150, 200, 250, 300, 350, 400], "Ni in a cycle": [0, 0, 0, 0, 0.0072, 0.018, 0.039], "Ni from the precursor alone, with no sink for its carbon": [0, 0, 0, 0, 0.0069, 0.012, 0.02], "Ni from the precursor alone, if its residues can form solids, and its carbon graphite, with no barrier": [0, 0, 0.0061, 0.011, 0.019, 0.031, 0.047], "C left in broken ligands by its first dose": [0.0079, 0.019, 0.036, 0.067, 0.11, 0.18, 0.27], "at_400_°C_where_the_cycles_give_no_growth": {"left_on_each_nm2": {"C2*": 0.25, "O*": 0.094, "CN*": 0.068}, "most_limiting_step": "Ni(CH2CHCH2)2* → Ni(CH2CHCH2)* + CH2CHCH2*, in the dose and purge of Ni(CH2CHCH2)2. Its barrier on the bare face is 0.33 eV. Made ten times faster both ways, it raises the growth a few cycles later from 0.039 to 0.17, the most of 25 tried that pile up no residue. Over the last 20 of 200 more cycles the mean growth is 0.17 with that haste, and 0.039 without."}}, "rev-vdW-DF2, if every adsorbate crowds every other": {"50 to 175 °C": "no growth of Ni, with solid C favoured", "200 to 650 °C": "unlimited growth, with solid C favoured"}}, "one_simulated_cycle": {"about": "Cycle 27 of rev-vdW-DF2's simulation at 250 °C, on each nm². Only the largest amounts are given.", "doses": [{"dose": "Ni(CH2CHCH2)2", "gases_given_off_less_taken_up": {"H2(g)": 8.6, "Ni(CH2CHCH2)2(g)": -2.6, "C2H2(g)": 2.0, "CO(g)": 1.3, "CO2(g)": 0.72, "HCN(g)": 0.54, "H2O(g)": 0.31}, "left_after_its_purge": {"O*": 3.9, "CHC*": 3.2, "C2*": 1.4, "N*": 0.79, "NO*": 0.14, "CO*": 0.071}}, {"dose": "N2O", "gases_given_off_less_taken_up": {"N2O(g)": -21, "N2(g)": 21, "CO2(g)": 8.8, "H2(g)": 1.4, "H2O(g)": 0.21, "CO(g)": 0.037, "HCN(g)": 0.03}, "left_after_its_purge": {"O*": 6.7, "CN*": 0.53, "NO*": 0.48, "N*": 0.46}}]}, "simulated_window_up_to_400_°C": {"rev-vdW-DF2": "none", "r²SCAN+rVV10": "250 to 300 °C", "optB88-vdW": "none", "RPBE": "none", "agreement": "The functionals disagree on whether there is one.", "rev-vdW-DF2, if every adsorbate crowds every other": "none", "what the precursor's own deposition leaves of each window if its carbon can also become graphite with no barrier": {"r²SCAN+rVV10": "none"}, "solids_within_a_cycle": "At 250 °C rev-vdW-DF2 favours solid C after Ni(CH2CHCH2)2, by 1.19 eV an atom; and Ni3N (which is unstable to its elements at 300 °C, and so stands for an impure film) after N2O, by 0.09 eV an atom. The model keeps such atoms on top, for another dose to remove, so a real film may be less pure, or that solid.", "self-limited growth, without the window's other conditions": {"rev-vdW-DF2": "150 to 225 °C", "r²SCAN+rVV10": "150 to 300 °C", "optB88-vdW": "150 °C", "RPBE": "none"}}}